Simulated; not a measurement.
{"formula": "Ba2Cu2FeO6", "space_group": "C2/m", "property": "orbital make-up of the electronic states", "method": {"name": "r²SCAN+U (U = 3 eV on Cu and 2.5 eV on Fe), with Löwdin's projections of the states", "program": "our DFT code", "known_error": "In our tests on eleven compounds of Cr to Ni, VASP's U, which acts on other orbitals than our DFT code's, gave the d states 1 to 9 points more of the valence edge, in one made the lowest empty state another band's, and moved the d states' centre up by up to 0.4 eV and the anion's p down by up to 0.6 in the five where those were compared, while another choice of orbitals often changes a share by 10 to 60% of itself."}, "notes": ["Our DFT code projects the states on free atoms' orbitals, made orthogonal by Löwdin's method, and our own script averages over energy, so counts and shares are approximate.", "A shell's centre is the mean energy of the middle 80% of its filled states, over all its element's atoms, and its marks are the means around their 10% and 90% points. Its count includes its share of the bonds, so a formally empty shell has one too.", "What a shell has below the lowest energy that is counted, as in the 2s bands of N, O and F, is left out, so its count can be short.", "Energies are from the Fermi level, and states are counted down to −12 eV, or −17 for Ba 5p. A shell may have gaps between its marks, so its centre is a mean and needn't be a level. Weight in a distant band can pull a mark far out, and the centre too.", "The U lowers the filled states of the shell that it acts on and raises the empty ones, so these figures depend on its size.", "Densities of states are of both spins, and are converged to about 5%, except beside narrow peaks and in dips. Those at the Fermi level are averaged over about 0.1 eV, so beside a steep edge they take in its tail.", "The rest of the states lies in shells that aren't named, such as most elements' outer s, or in no orbital, as between the atoms. Most metals' empty p shells aren't projected on, so their neighbours' counts and shares take in part of that weight.", "The empty d shell of Ba is projected on for the shares, and not for the counts.", "The d shell of Ba is wide enough to take in part of the neighbours' states, so its weight at the Fermi level can be too high.", "These states are calculated without spin–orbit coupling, which would split Ba 5p.", "The remaining notes are on the crystal's structure and ground state.", "r²SCAN+U can choose the wrong magnetic order, or give one to a crystal that really has none.", "With a U, an order of the d orbitals can distort a crystal far more than it really does."], "caution": "The crystal's structure or ground state is in some doubt; see the notes after the results.", "values": {"filled_shells": {"Ba 5p": {"electrons_per_atom": 5.9, "centre_eV": -11.43, "lower_mark_eV": -11.7, "upper_mark_eV": -10.5}, "Cu 3d": {"electrons_per_atom": 9.3, "centre_eV": -3.95, "lower_mark_eV": -5.7, "upper_mark_eV": -1.4}, "Fe 3d": {"electrons_per_atom": 5.6, "centre_eV": -5.96, "lower_mark_eV": -7.0, "upper_mark_eV": -2.2}, "O 2p": {"electrons_per_atom": 5.2, "centre_eV": -2.7, "lower_mark_eV": -5.7, "upper_mark_eV": -0.8}}, "states_at_the_fermi_level_per_eV_per_atom": 0.22, "mean_states_per_eV_per_atom_in_ranges_from_the_fermi_level": {"−1.5 to 0 eV": 0.7, "−0.3 to 0 eV": 0.2, "0 to 0.3 eV": 0.25, "0 to 1.5 eV": 0.18}, "shares_at_the_fermi_level_percent": {"O 2p": 64, "Cu 3d": 24, "Fe 3d": 6, "Ba 5d": 2, "the rest": 4}, "states_at_the_fermi_level_per_eV_per_atom_of_its_element": {"Ba 5d": 0.023, "Cu 3d": 0.29, "Fe 3d": 0.14, "O 2p": 0.26}}, "structure": {"cell": {"a": 10.198, "b": 5.725, "c": 6.695, "beta": 128.44}, "sites": [["Ba", "4i", 0.236, 0, 0.6752], ["Cu", "4i", 0.4047, 0, 0.249], ["Fe", "2a", 0, 0, 0], ["O", "4i", 0.2407, 0, 0.2824], ["O", "8j", 0.0165, 0.2374, 0.8007]], "relaxed_in": "r²SCAN+U (U = 3 eV on Cu and 2.5 eV on Fe)", "starting_structure": "a calculated one from the Alexandria database"}, "ground_state": {"method": "r²SCAN+U", "program": "our DFT code", "energy_above_hull_meV_per_atom": 148, "magnetic_order": "ferrimagnetic"}, "notes_on_the_results": {"notes": ["Within 1.5 eV of the Fermi level the density of states, per eV and atom and averaged over about 0.1 eV, is highest (1.16) at −1.45 eV. Within 1.5 eV of the Fermi level it is lowest (0.066) at +0.45 eV.", "The remaining notes are on the crystal's structure and ground state.", "The crystal's relaxation began in space group R-3m with 11 atoms in the primitive cell, and didn't keep that symmetry.", "The electrons with a U may settle in several states, and this is the lowest that a search found in this cell.", "The crystal comes out as a metal with its U, which suits insulators: a U favours moments, and an order of charges or orbitals that would open a gap can be missed."]}, "run_times": {"this_property": ["Our DFT code, r²SCAN+U single point with density of states, 2 runs (11 atoms, 8×8×8 k-mesh, 14×14×14 k-mesh for the density of states, spin-polarised): 1.9 to 2.1 min each on 16 vCPUs (AMD EPYC).", "Of these, the runs added for the analysis of the shells (methods run: r²SCAN+U) used 33 vCPU-minutes.", "Of these, the runs added for the analysis of the Fermi level (methods run: r²SCAN+U) used 31 vCPU-minutes.", "A calculation may also rest on runs that weren't added for it."]}}